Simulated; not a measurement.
{"formula": "ZnNiPdO4", "space_group": "Imma", "property": "magnetocrystalline anisotropy and orbital moments", "method": {"name": "r²SCAN with spin–orbit coupling, by second variation with a local stand-in for r²SCAN's exchange–correlation kernel in the spins' response", "program": "dft", "known_error": "On insulators with first-row d³ or high-spin d⁵ ions in our tests, it missed the measured anisotropy by up to 0.35 meV per magnetic atom."}, "notes": ["These values belong to the calculated collinear order, which may well not be the real one, and another order would have others.", "The finest k-mesh has 1,440 points, with 167 empty bands and a smearing of 0.1 eV.", "An element's sites are numbered as they come in the structure.", "The remaining notes are on the crystal's structure and ground state.", "In our tests on oxides of divalent Mn or Ni, the gap in r²SCAN with a U was mostly too narrow, by up to 1.8 eV.", "r²SCAN+U can choose the wrong magnetic order, or give one to a crystal that really has none."], "caution": "Some of these results are doubtful; see the notes after them.", "structure": {"cell": {"a": 5.866, "b": 6.037, "c": 8.52}, "sites": [["Zn", "4e", 0, 0.25, 0.6442], ["Ni", "4c", 0.25, 0.25, 0.25], ["Pd", "4a", 0, 0, 0], ["O", "8h", 0, 0.0194, 0.2348], ["O", "8i", 0.2287, 0.25, 0.0036]], "relaxed_in": "r²SCAN+U (U = 2.4 eV on Ni)", "starting_structure": "a calculated one from the Alexandria database"}, "values": {"anisotropy_constant_MJ_per_m3": null}, "ground_state": {"method": "r²SCAN+U", "program": "dft", "energy_above_hull_meV_per_atom": 0, "magnetic_order": "antiferromagnetic"}, "notes_on_the_results": {"notes": ["None of the figures below is given as a value, since r²SCAN loses the gap that the crystal has in its ground state.", "Spin–orbit coupling is added to the collinear state by second variation. In r²SCAN the spin moments within atomic spheres are Ni ±1.63, O1 ±0.11, O2 ±0.06 μB. This calculation leaves out the U, so its moments and gap differ from the ground state's.", "The easiest direction comes out as a. Spins along c cost 0.0117 meV per magnetic atom more, and along b, the hardest, 0.0358. The barrier between the first two is K = 0.0248 MJ/m³, to within about 0.0034 from the k-points and their smearing.", "Orbital moments within atomic spheres, in second variation, with the spins along a and then along c, and positive where parallel to the atom's spin: Ni 0.079 and 0.073 μB.", "In the calculated order, spins are parallel out to 2.93 Å, and opposed in all of the Ni–Ni pairs at 5.22 Å and in none at 5.87 Å. The real crystal's pattern can be another."]}, "run_times": {"this_property": ["r²SCAN single point with force-theorem magnetic anisotropy, 3 runs (28 atoms, spin-polarised): from 85 s (64 k-points) to 7.0 min (180 k-points, 1,440-point k-mesh for the non-self-consistent bands) on 16 vCPUs (AMD EPYC), summing to 11 min.", "pymatgen, Ewald sums of magnetic dipoles: 1 s on 4 vCPUs (AMD EPYC).", "Together these used 2.9 vCPU-hours."]}}